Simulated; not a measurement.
{"formula": "InAl3Sb4", "space_group": "P-43m", "property": "Bader charges", "method": {"name": "r²SCAN+rVV10, with Bader's analysis of the density", "program": "our DFT code", "known_error": "In our tests on over 100 crystals, our DFT code's and VASP's mean charges of an element differed by 0.01 e in the median, and by about 0.3 e at most, in perchlorates, where our DFT code's match a calculation with all the electrons."}, "notes": ["A Bader charge is not an oxidation state: in a salt it's usually smaller, and in an alloy it also counts how the atoms share the space.", "Our own script averages the atoms' charges, and gives any maximum of the density on a bond between two like atoms of a non-metal or metalloid to those atoms.", "The values leave out spin–orbit coupling.", "The remaining notes are on the crystal's structure and ground state.", "Without spin–orbit coupling, a narrow gap in r²SCAN+rVV10 of a compound of Sb, Te, Hg or Tl can be too wide as well as too narrow.", "With spin–orbit coupling a gap in r²SCAN+rVV10 is usually too narrow, so it needn't be nearer the real one than the gap without."], "structure": {"cell": {"a": 6.245}, "sites": [["In", "1a", 0, 0, 0], ["Al", "3c", 0, 0.5, 0.5], ["Sb", "4e", 0.2582, 0.2582, 0.2582]], "relaxed_in": "r²SCAN+rVV10", "starting_structure": "an ordered model of a disordered alloy, made by putting other elements into a structure from the Materials Project or the Crystallography Open Database and relaxing it with the learned potential PET-OMat"}, "values": {"mean_charges_e": {"In": 0.51, "Al": 1.8, "Sb": -1.47}, "mean_basin_volumes_Å3": {"In": 26.4, "Al": 10.4, "Sb": 46.5}}, "ground_state": {"method": "r²SCAN+rVV10", "program": "our DFT code", "energy_above_hull_meV_per_atom": 6, "magnetic_order": "none"}, "run_times": {"this_property": ["Our DFT code, r²SCAN+rVV10 single point with Bader charges (8 atoms, 256 k-points): 16 s on 4 vCPUs (AMD EPYC)."]}}